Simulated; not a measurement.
{"formula": "Sr2TaO3N", "space_group": "Immm", "property": "electronic permittivity and Born charges", "method": {"name": "HSE06 perturbation theory, with the ions held, on the structure from r²SCAN", "program": "dft", "known_error": "In our tests of HSE06 on 19 crystals without moments, the electronic permittivity was typically 2% from the measured one, and at worst 35% too low."}, "notes": ["The indices and the reflectance, at normal incidence, hold well below the gap and above the vibrations, and the polarisability is by Clausius and Mossotti's relation. A single permittivity is a mean over directions, and the single index and the reflectance follow from the mean electronic permittivity. The principal indices are listed lowest first, and the birefringence is their spread.", "Tensors have x along a and y in the plane of a and b, and a Born tensor is that of the atom at its site's listed position, with a row for each direction of the field. An element's sites are numbered in the structure's order.", "The values leave out spin–orbit coupling."], "caution": "Some of these results are doubtful; see the notes after them.", "structure": {"cell": {"a": 4.004, "b": 4.054, "c": 12.662}, "sites": [["Sr", "4i", 0, 0, 0.3547], ["Ta", "2a", 0, 0, 0], ["O", "2b", 0, 0.5, 0.5], ["O", "4i", 0, 0, 0.1605], ["N", "2d", 0.5, 0, 0.5]], "relaxed_in": "r²SCAN", "starting_structure": "a calculated one from the Materials Project"}, "values": {"electronic_permittivity": 4.86, "refractive_index": 2.2, "principal_refractive_indices": [2.027, 2.098, 2.463], "birefringence": 0.436, "reflectance_below_the_gap": 0.141, "electronic_polarisability_Å3_per_formula_unit": 13.8, "electronic_permittivity_tensor": [[4.4, 0, 0], [0, 6.07, 0], [0, 0, 4.11]], "born_charges_e": [{"site": "Sr", "mean": 2.44, "tensor": [[2.41, 0, 0], [0, 2.17, 0], [0, 0, 2.74]]}, {"site": "Ta", "mean": 7.99, "tensor": [[7.15, 0, 0], [0, 11.32, 0], [0, 0, 5.48]]}, {"site": "O1", "mean": -3.18, "tensor": [[-5.53, 0, 0], [0, -2.6, 0], [0, 0, -1.42]]}, {"site": "O2", "mean": -2.69, "tensor": [[-1.88, 0, 0], [0, -2.34, 0], [0, 0, -3.84]]}, {"site": "N", "mean": -4.32, "tensor": [[-2.69, 0, 0], [0, -8.39, 0], [0, 0, -1.87]]}]}, "ground_state": {"method": "r²SCAN", "program": "dft", "energy_above_hull_meV_per_atom": 46, "magnetic_order": "none"}, "notes_on_the_results": {"notes": ["Where the gap without exact exchange is narrow or closed, as it is here, HSE06's electronic permittivity can be far off.", "The structure's stability wasn't tested in HSE06. In r²SCAN a vibration at Γ is imaginary, at 168i cm⁻¹.", "The remaining notes are on the crystal's structure and ground state.", "The crystal lies 46 meV per atom above another structure of this formula, one from OQMD in space group Cmcm.", "At its size, the gap in r²SCAN is typically 20 to 40% too narrow, by our tests, and can be under half the real one."]}, "run_times": {"this_property": ["HSE06 single point (7 atoms, 72 k-points): 9 s on 16 vCPUs (Intel Xeon).", "HSE06 DFPT permittivity and Born charges with their ground state (7 atoms, 72 k-points, 256-point k-mesh for the field's response in a reduced basis, 600-point k-mesh for the sum of the electric susceptibility, 18-point k-mesh for the exact exchange in that response): 8.6 min on 32 vCPUs (Intel Xeon).", "Together these used 4.6 vCPU-hours."]}}